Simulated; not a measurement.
{"formula": "RbZn4Sb3O12", "space_group": "R3", "property": "relaxed structure and formation energy", "method": {"name": "r²SCAN", "program": "dft", "known_error": "On oxides and halides in our tests, it missed measured formation enthalpies by 0.07 eV per atom and volumes by 1% on average. Its competing phases and elements may have used any of our builds. Put on one zero, their energies agreed within 0.13 meV per atom in nine of ten, but about one magnetic run in fifty ended in another state."}, "notes": ["A learned potential took the relaxation's first steps, and DFT finished it. No distortion of lower symmetry was looked for, except any that an order of spins or orbitals brings, so the crystal may be unstable against one.", "The values with spin–orbit coupling rest on a further run, with no atom moved. All the others leave it out.", "The hull is built from a list of measured and predicted phases of these elements, in the same method. Most of those were relaxed by a learned potential and then loosely by DFT, which in a few left the potential's cell as it was.", "A label such as Zn1 counts that element's sites, in the structure's order.", "The formation energy is relative to bcc Rb, hcp Zn, rhombohedral Sb and O₂ molecules.", "Our list of phases has no other structure of this formula, so none was compared.", "The gap of an oxide of Zn, Cd, In or tetravalent Sn in r²SCAN is often half the real one."], "structure": {"cell": {"a": 10.936, "c": 7.319}, "sites": [["Rb", "3a", 0, 0, -0.0033], ["Zn", "3a", 0, 0, 0.4811], ["Zn", "9b", 0.1163, 0.3645, 0.8875], ["Sb", "9b", 0.0171, 0.5723, 0.1332], ["O", "9b", 0.0164, 0.6084, 0.636], ["O", "9b", 0.0553, 0.1816, 0.3333], ["O", "9b", 0.1235, 0.3862, 0.6205], ["O", "9b", 0.1791, 0.6942, 0.3024]], "relaxed_in": "r²SCAN", "before_relaxation": {"source": "a guess, made by putting other elements into another crystal's structure, and relaxing or resizing it with learned potentials", "space_group": "R3", "cell": {"a": 10.947, "c": 7.325}, "sites": [["Rb", "3a", 0, 0, 0], ["Zn", "3a", 0, 0, 0.4815], ["Zn", "9b", 0.1165, 0.3644, 0.8875], ["Sb", "9b", 0.0166, 0.5718, 0.1326], ["O", "9b", 0.0167, 0.6085, 0.636], ["O", "9b", 0.055, 0.1813, 0.3327], ["O", "9b", 0.1232, 0.3863, 0.6209], ["O", "9b", 0.1792, 0.6938, 0.3018]]}}, "values": {"formation_energy_eV_per_atom": -1.673, "energy_above_hull_meV_per_atom": 0, "cohesive_energy_eV_per_atom": 4.09, "band_gap_eV": 2.46, "gap_is_direct": false, "least_direct_gap_eV": 2.64, "density_g_per_cm3": 5.94, "volume_Å3_per_atom": 12.63, "magnetic_order": "none", "formation_energy_with_spin_orbit_eV_per_atom": -1.667, "band_gap_with_spin_orbit_eV": 2.46, "least_direct_gap_with_spin_orbit_eV": 2.64, "dimensions_of_bonding": 3, "is_polar": true, "nearest_neighbours_Å": {"Sb–O": 1.94, "Zn–O": 1.94, "Rb–O": 2.78}, "neighbours": {"Rb": "12 O at 2.78 to 3.23 Å [RbO₁₂ cuboctahedron]", "Zn1": "6 O (3 at 2.07 and 3 at 2.17 Å) [ZnO₆ octahedron, angles 79 to 95°]", "Zn2": "4 O (1 at 1.94, 1 at 1.95 and 2 at 1.97 Å) [ZnO₄ tetrahedron]", "Sb": "6 O at 1.94 to 2.06 Å [SbO₆ octahedron, angles 79 to 103°]", "O1 and O4": "1 Zn at 1.97 to 2.17 Å, 2 Sb at 2.00 to 2.06 Å and 1 Rb at 3.20 to 3.23 Å", "O2 and O3": "1 Sb at 1.94 to 1.96 Å, 2 Zn at 1.94 to 2.07 Å and 1 Rb at 2.78 to 3.03 Å"}, "shortest_distances_of_other_pairs_Å": {"Zn–Sb": 3.08, "Sb–Sb": 3.14, "Zn–Zn": 3.14, "Rb–Zn": 3.38, "Rb–Sb": 3.68}, "lowest_mixture_of_other_formulas": [{"formula": "RbZn4SbO7", "space_group": "P6_3mc", "share_of_atoms": 0.506, "formation_energy_eV_per_atom": -1.697, "structure_is_by_analogy": true}, {"formula": "ZnSb2O6", "space_group": "P4_2/mnm", "share_of_atoms": 0.4, "formation_energy_eV_per_atom": -1.604, "structure_is_from": "the Materials Project"}, {"formula": "Rb2Sb4O11", "space_group": "C2/m", "share_of_atoms": 0.094, "formation_energy_eV_per_atom": -1.681, "structure_is_from": "the Materials Project"}], "energy_above_that_mixture_meV_per_atom": -15}, "notes_on_the_results": {"notes": ["Through its 6 O, Zn1 shares edges with 3 Sb, and corners with 3 Zn (Zn–O–Zn 122°) and 3 Sb. Through its 4 O, Zn2 shares corners with 3 Zn (Zn–O–Zn 106 to 122°) and 5 Sb. Through its 6 O, Sb shares edges with 1 Zn and 2 Sb, and corners with 6 Zn. That count leaves out Rb.", "The relaxed crystal is itself among the listed phases, one built by analogy with a form of KZn₄Sb₃O₁₂.", "No moments survive from a start with parallel spins.", "The band gap is indirect, from the zone-boundary point k = (0.5, 0.5, 0) to Γ. The least direct gap lies at Γ. Here k is in the reciprocal axes of the conventional cell."]}, "run_times": {"relaxation_and_ground_state": ["The learned potential PET-MAD, first guess at the structure, which DFT may not use (20 atoms): 9 s on 4 vCPUs (AMD EPYC).", "r²SCAN single point, 2 runs (20 atoms): 17 s (3×3×3 k-mesh) and 42 s (54 k-points, spin-polarised) on 4 vCPUs (Intel Xeon).", "r²SCAN single point (20 atoms, 176 k-points): 17 s on 16 vCPUs (Intel Xeon).", "r²SCAN relaxation (20 atoms, 54 k-points, 5 steps): 11 s on 16 vCPUs (Intel Xeon).", "r²SCAN single point with band energies (20 atoms, 54 k-points, bands at 40 k-points): 13 s on 16 vCPUs (Intel Xeon).", "r²SCAN single point with band energies (20 atoms, 54 k-points, bands at 12 k-points): 34 s on 4 vCPUs (Intel Xeon).", "r²SCAN+SOC single point with band energies (20 atoms, 3×3×3 k-mesh, bands at 9 k-points): 21 s on 16 vCPUs (Intel Xeon).", "Together these used 23 vCPU-minutes."]}}